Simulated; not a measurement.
{"formula": "Sr2CaTaO6", "space_group": "P2_1/c", "property": "magnetic ground state among collinear orders", "method": {"name": "r²SCAN", "program": "dft", "known_error": "On oxides and halides that come out as metals without a U in our tests, it told rightly whether a magnet has a net moment or is an antiferromagnet in 25 of 44, and gave moments to 32 of 38 that have no magnetic order. Its competing phases and elements may have used any of our builds. Put on one zero, their energies agreed within 0.13 meV per atom in nine of ten, but about one magnetic run in fifty ended in another state."}, "notes": ["The moments are spins alone, and a site's is that within a sphere whose radius is about 0.4 of its atom's shortest bond.", "A label such as O1 counts that element's sites, in the structure's order.", "The values with spin–orbit coupling rest on a further run, with no atom moved and the spins started along c. All the others leave it out.", "r²SCAN can give a metal moments that are too large, or that the real one lacks, and can choose the wrong order."], "caution": "Some of these results are doubtful; see the notes after them.", "values": {"magnetic_order": "ferromagnetic", "kind_of_order_is_decided_in_this_method": false, "net_moment_μB_per_formula_unit": 1.0, "magnetisation_T": 0.081, "site_moments_μB": {"O1": 0.09, "O2": 0.21, "O3": 0.19}, "spin_polarisation_at_fermi_level_percent": -100, "whole_band_gap_of_the_insulating_spin_eV": 5.15, "with_spin_orbit": {"sizes_of_spin_moments_μB": {"O": {"from": 0.09, "to": 0.21}}, "net_spin_moment_μB_per_formula_unit": 1.0}, "without_it_on_the_same_k_points": {"sizes_of_spin_moments_μB": {"O": {"from": 0.09, "to": 0.21}}, "net_spin_moment_μB_per_formula_unit": 1.0}, "list_of_orders": [{"order": "parallel spins", "energy_meV_per_magnetic_atom": 0}, {"order": "spins opposed in half of the O2–O3 pairs at 3.19 Å and half at 3.35 Å", "energy_meV_per_magnetic_atom": 3.2}, {"order": "spins opposed in all of the O2–O3 pairs at 3.19 Å and all at 3.35 Å", "energy_meV_per_magnetic_atom": 4.1}, {"order": "spins opposed in all of the O2–O3 pairs at 3.19 Å and none at 3.35 Å", "energy_meV_per_magnetic_atom": 4.4}]}, "structure": {"cell": {"a": 5.807, "b": 5.98, "c": 10.072, "beta": 124.85}, "sites": [["Sr", "4e", 0.2315, 0.0479, 0.7459], ["Ca", "2a", 0, 0, 0], ["Ta", "2d", 0.5, 0, 0.5], ["O", "4e", 0.1834, 0.1902, 0.4568], ["O", "4e", 0.2594, 0.7308, 0.4461], ["O", "4e", 0.3623, 0.0336, 0.2696]], "relaxed_in": "r²SCAN", "starting_structure": "a calculated one from the Alexandria database"}, "ground_state": {"method": "r²SCAN", "program": "dft", "energy_above_hull_meV_per_atom": 89}, "notes_on_the_results": {"notes": ["By their coarse meshes of k-points, the list's energies can be several meV off.", "The polarisation is averaged over about 0.1 eV, and is negative since it favours the minority spin.", "The magnetic order is undecided, since the lowest states are too close to rank with confidence. One of them has a net moment of 0.5 μB per formula unit, and the values are for another.", "This is the lowest state found from 18 collinear starts. The list's distances and energies, per magnetic atom, are from rougher runs with fewer k-points, on the structure relaxed from parallel spins. With the full k-points, and relaxed only where that promised a gain, the best other state lies 3.3 meV per magnetic atom higher. The list leaves out further states, from +5.6 up. The atoms that count as magnetic here are 2/3 of the O.", "It is a half-metal, with its gap in the majority spin. The crystal's carriers and moments are those of holes in its anions' p bands. A functional without exact exchange spreads such holes too far, and so can a hybrid on the same symmetric structure. A real crystal would probably trap them, on single anions or in bonds between two, and not be a magnetic metal."]}}